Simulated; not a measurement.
{"formula": "Sr3ScRu2O9", "space_group": "P-3m1", "property": "magnetic ground state among collinear orders", "method": {"name": "r²SCAN", "program": "dft", "known_error": "On oxides and halides that come out as metals without a U in our tests, it told rightly whether a magnet has a net moment or is an antiferromagnet in 25 of 44, and gave moments to 32 of 38 that have no magnetic order. Its competing phases and elements may have used any of our builds. Put on one zero, their energies agreed within 0.13 meV per atom in nine of ten, but about one magnetic run in fifty ended in another state."}, "notes": ["The moments are spins alone, and a site's is that within a sphere whose radius is about 0.4 of its atom's shortest bond. That holds only a third to three quarters of a 4d or 5d ion's spin.", "A label such as O1 counts that element's sites, in the structure's order.", "Without a U, r²SCAN can turn an insulating oxide or halide with moments into a metal.", "r²SCAN can give a metal moments that are too large, or that the real one lacks, and can choose the wrong order."], "caution": "Some of these results are doubtful; see the notes after them.", "values": {"magnetic_order": "antiferromagnetic", "kind_of_order_is_decided_in_this_method": true, "net_moment_μB_per_formula_unit": 0.0, "site_moments_μB": {"Ru": [1.29, -1.29], "O1": [0.21, -0.21], "O2": [0.1, -0.1]}, "list_of_orders": [{"order": "parallel spins", "energy_meV_per_magnetic_atom": 0}, {"order": "the ground state's order (spins opposed in none of the Ru–Ru pairs at 3.97 Å and 1/3 at 5.62 Å)", "energy_meV_per_magnetic_atom": 2.7}, {"order": "spins opposed in 1/6 of the Ru–Ru pairs at 3.97 Å and 1/3 at 5.62 Å", "energy_meV_per_magnetic_atom": 17.0}, {"order": "spins opposed in 1/3 of the Ru–Ru pairs at 3.97 Å and 5/9 at 5.62 Å", "energy_meV_per_magnetic_atom": 29}, {"order": "spins opposed in all of the Ru–Ru pairs at 3.97 Å and none at 5.62 Å", "energy_meV_per_magnetic_atom": 82}]}, "structure": {"cell": {"a": 5.617, "c": 6.888}, "sites": [["Sr", "1a", 0, 0, 0], ["Sr", "2d", "1/3", "2/3", 0.3324], ["Sc", "1b", 0, 0, 0.5], ["Ru", "2d", "1/3", "2/3", 0.834], ["O", "3e", 0.5, 0, 0], ["O", "6i", 0.1714, 0.8286, 0.6735]], "relaxed_in": "r²SCAN", "starting_structure": "a calculated one from the Alexandria database"}, "ground_state": {"method": "r²SCAN", "program": "dft", "energy_above_hull_meV_per_atom": 9}, "notes_on_the_results": {"notes": ["By their coarse meshes of k-points, the list's energies can be several meV off.", "The crystal lies 9 meV per atom above another structure of this formula, one built by analogy with a form of Sr₃CaRu₂O₉, in space group P2_1/c.", "Spins are parallel out to 3.97 Å, and opposed in 1/3 of the Ru–Ru pairs at 5.62 Å and in 2/5 at 6.88 Å. The spins form (001) layers 2.3 to 4.6 Å apart, two up and two down. The pairs that O bridges at over 140° are Ru–O–Ru at 3.97 Å (180°), all parallel.", "This is the lowest state found from ten collinear starts. The list's distances and energies, per Ru, are from rougher runs with fewer k-points, on the structure relaxed from parallel spins. With the full k-points, and relaxed only where that promised a gain, this state lies 6.8 meV per Ru below parallel spins. Relaxing this order promised next to no gain, so its structure is the one to which the parallel start relaxed. The list leaves out further states, from +36 up.", "The Ru ions lie on a symmetry axis and, by a rough count from the net moment, may have their d level partly filled, and no run started from a Jahn–Teller distortion that alternates from ion to ion. So r²SCAN could have missed a gap that needs such a distortion, or an order of the orbitals or charges.", "The ground state leaves out spin–orbit coupling, which is strong on Ru, and can change or remove the moments, and with them the order and any gap."]}}